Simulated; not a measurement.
{"formula": "ZnIr2Se4", "space_group": "Fd-3m", "property": "orbital make-up of the electronic states", "method": {"name": "r²SCAN, with Löwdin's projections of the states", "program": "our DFT code", "known_error": "In our tests on 61 crystals, our DFT code and VASP agreed within 0.05 eV on a centre and 1 point on a share nine times in ten, but another choice of orbitals often changes a share by 10 to 60% of itself, and typically moves a centre by 0.1 eV, or by 0.3 for an early metal's d and 0.7 for a metal's p."}, "notes": ["Our DFT code projects the states on free atoms' orbitals, made orthogonal by Löwdin's method, and our own script averages over energy, so counts and shares are approximate.", "A shell's centre is the mean energy of the middle 80% of its filled states, over all its element's atoms, and its marks are the means around their 10% and 90% points. Its count includes its share of the bonds, so a formally empty shell has one too.", "In our tests against measurement (in arXiv:1505.05245 and arXiv:2007.11150), r²SCAN put the d states of Zn and Cd 1.6 to 3.2 eV too high.", "Energies are from the valence-band top, and states are counted down to −12 eV, or −17 for Zn 3d and Se 4p. A shell may have gaps between its marks, so its centre is a mean and needn't be a level. Weight in a distant band can pull a mark far out, and the centre too.", "The shares of the highest filled and the lowest empty state are means over any states that are degenerate with them. Those within 0.3 eV can differ, since a flatter band nearby can outweigh that state.", "The rest of the states lies in shells that aren't named, such as most elements' outer s, or in no orbital, as between the atoms. Most metals' empty p shells aren't projected on, so their neighbours' counts and shares take in part of that weight.", "These states are calculated without spin–orbit coupling, which would split Ir 5d and Se 4p."], "values": {"filled_shells": {"Zn 3d": {"electrons_per_atom": 10.0, "centre_eV": -7.32, "lower_mark_eV": -7.5, "upper_mark_eV": -6.8}, "Ir 5d": {"electrons_per_atom": 7.7, "centre_eV": -2.57, "lower_mark_eV": -5.3, "upper_mark_eV": -0.7}, "Se 4p": {"electrons_per_atom": 4.5, "centre_eV": -3.86, "lower_mark_eV": -6.4, "upper_mark_eV": -0.9}}, "shares_within_0.3_eV_of_the_valence_band_top_percent": {"Se 4p": 51, "Ir 5d": 46, "the rest": 3}, "shares_within_0.3_eV_of_the_conduction_band_bottom_percent": {"Ir 5d": 49, "Se 4p": 22, "the rest": 29}, "shares_of_the_highest_filled_state_percent": {"Ir 5d": 51, "Se 4p": 46, "the rest": 3}, "shares_of_the_lowest_empty_state_percent": {"Ir 5d": 52, "Se 4p": 17, "the rest": 31}}, "structure": {"origin_choice": 2, "cell": {"a": 10.5}, "sites": [["Zn", "8a", 0.125, 0.125, 0.125], ["Ir", "16d", 0.5, 0.5, 0.5], ["Se", "32e", 0.2632, 0.2632, 0.2632]], "relaxed_in": "r²SCAN", "starting_structure": "a calculated one from the Open Quantum Materials Database"}, "ground_state": {"method": "r²SCAN", "program": "our DFT code", "energy_above_hull_meV_per_atom": 25, "magnetic_order": "none"}, "notes_on_the_results": {"notes": ["The remaining notes are on the crystal's structure and ground state.", "At its size, the gap in r²SCAN is typically 20 to 40% too narrow, by our tests, and can be under half the real one."]}, "run_times": {"this_property": ["Our DFT code, r²SCAN single point with density of states (14 atoms, 5×5×5 k-mesh, 9×9×9 k-mesh for the density of states): 13 s on 16 vCPUs (AMD EPYC)."]}}